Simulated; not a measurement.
{"formula": "Zr2NbGa", "space_group": "P4/mmm", "property": "plasma frequency and Fermi velocity", "method": {"name": "r²SCAN", "program": "The DFT code and BoltzTraP2 26.3.1", "known_error": "In our tests on 28 metals, its plasma frequencies missed the measured ones by 13% in the median and were mostly too high, most of all in the magnets Fe and FeSn, at 1.7 and 2.6 times the measured."}, "notes": ["BoltzTraP2 interpolated the bands from 1535 irreducible k-points. The sums over the Fermi surface are at 300 K, without spin–orbit coupling. The plasma frequency is Drude's, unscreened. All electrons are taken to have one mean free path λ, which isn't calculated. Correlations that make electrons heavier are left out.", "These are the figures of the magnetic order that is given, and can change much with that order."], "caution": "The crystal's structure or ground state is in some doubt; see the notes after the results.", "structure": {"cell": {"a": 4.474, "c": 3.883}, "sites": [["Zr", "2e", 0, 0.5, 0.5], ["Nb", "1a", 0, 0, 0], ["Ga", "1c", 0.5, 0.5, 0]], "relaxed_in": "r²SCAN", "starting_structure": "a calculated one from the Alexandria database"}, "values": {"plasma_frequency_eV": 3.87, "rms_fermi_velocity_1e5_m_per_s": 3.88, "resistivity_times_mean_free_path_1e-16_ohm_m2": 13.7, "lowest_plasma_frequency_eV": 3.51, "highest_plasma_frequency_eV": 4.51, "resistivity_times_mean_free_path_along_best_axis_1e-16_ohm_m2": 10.2, "resistivity_times_mean_free_path_along_worst_axis_1e-16_ohm_m2": 16.5}, "ground_state": {"method": "r²SCAN", "program": "dft", "energy_above_hull_meV_per_atom": 111, "magnetic_order": "antiferromagnetic"}, "notes_on_the_results": {"notes": ["The plasma frequency is 3.51 eV in the ab plane and 4.51 along c, with a root mean square of 3.87. On their own k-mesh, these sums have 0.74 states per eV and atom at the Fermi level.", "The resistivity times λ is 16.5 × 10⁻¹⁶ Ω m² in the ab plane and 10.2 along c, with a harmonic mean of 13.7.", "The remaining notes are on the crystal's structure and ground state.", "DFT often gives a metal weak moments that the real one lacks, so this one's may not be real."]}, "run_times": {"this_property": ["r²SCAN single point with band energies, 8 runs (8 atoms, 1,458 k-points, spin-polarised): from 39 s (bands at 97 k-points) to 86 s (bands at 768 k-points) on 16 vCPUs (Intel Xeon), summing to 7.2 min.", "BoltzTraP2, band interpolation and Boltzmann transport, 4 runs (8 atoms, 14 bands): from 5 s (97 irreducible k-points) to 18 s (1,535 irreducible k-points) on 4 vCPUs (AMD EPYC), summing to 35 s.", "Together these used 2.0 vCPU-hours."]}}